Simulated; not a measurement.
{"formula": "Ba5Ag5Zn2", "space_group": "C2/m", "property": "plasma frequency and Fermi velocity", "method": {"name": "r²SCAN", "program": "The DFT code and BoltzTraP2 26.3.1", "known_error": "In our tests on 28 metals, its plasma frequencies missed the measured ones by 13% in the median and were mostly too high, most of all in the magnets Fe and FeSn, at 1.7 and 2.6 times the measured."}, "notes": ["BoltzTraP2 interpolated the bands from 2974 irreducible k-points. The sums over the Fermi surface are at 300 K, without spin–orbit coupling. The plasma frequency is Drude's, unscreened. All electrons are taken to have one mean free path λ, which isn't calculated. Correlations that make electrons heavier are left out."], "structure": {"cell": {"a": 17.406, "b": 4.57, "c": 13.027, "beta": 130.97}, "sites": [["Ba", "2a", 0, 0, 0], ["Ba", "4i", 0.3122, 0, 0.4149], ["Ba", "4i", 0.3785, 0, 0.1814], ["Ag", "2c", 0, 0, 0.5], ["Ag", "4i", 0.0709, 0, 0.3278], ["Ag", "4i", 0.2988, 0, 0.8489], ["Zn", "4i", 0.3864, 0, 0.7347]], "relaxed_in": "r²SCAN", "starting_structure": "a calculated one from the Alexandria database"}, "values": {"plasma_frequency_eV": 2.76, "rms_fermi_velocity_1e5_m_per_s": 3.74, "resistivity_times_mean_free_path_1e-16_ohm_m2": 26.5, "lowest_plasma_frequency_eV": 2.61, "highest_plasma_frequency_eV": 2.95, "resistivity_times_mean_free_path_along_best_axis_1e-16_ohm_m2": 23.3, "resistivity_times_mean_free_path_along_worst_axis_1e-16_ohm_m2": 29.4}, "ground_state": {"method": "r²SCAN", "program": "dft", "energy_above_hull_meV_per_atom": 48, "magnetic_order": "none"}, "notes_on_the_results": {"notes": ["The plasma frequency is 2.95 eV at 4° from a, 2.71 along b and 2.61 at 4° from the normal to the ab plane, with a root mean square of 2.76. On their own k-mesh, these sums have 0.68 states per eV and atom at the Fermi level.", "The resistivity times λ is 23.3 × 10⁻¹⁶ Ω m² at 8° from a, 27.6 along b and 29.4 at 8° from the normal to the ab plane, with a harmonic mean of 26.5."]}, "run_times": {"this_property": ["r²SCAN single point with band energies, 12 runs (12 atoms, 120 k-points): from 19 s (bands at 55 k-points) to 1.8 min (bands at 991 k-points) on 16 vCPUs (Intel Xeon), summing to 11 min.", "BoltzTraP2, band interpolation and Boltzmann transport, 5 runs (12 atoms, 8 bands): from 2 s (148 irreducible k-points) to 48 s (2,974 irreducible k-points) on 4 vCPUs (AMD EPYC), summing to 62 s.", "Together these used 2.9 vCPU-hours."]}}